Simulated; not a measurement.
{"formula": "CuFeO(PO4)", "space_group": "Pnma", "property": "orbital make-up of the electronic states", "method": {"name": "r²SCAN+U (U = 2.5 eV on Fe), with Löwdin's projections of the states", "program": "our DFT code", "known_error": "In our tests on eleven compounds of Cr to Ni, VASP's U, which acts on other orbitals than our DFT code's, gave the d states 1 to 9 points more of the valence edge, in one made the lowest empty state another band's, and moved the d states' centre up by up to 0.4 eV and the anion's p down by up to 0.6 in the five where those were compared, while another choice of orbitals often changes a share by 10 to 60% of itself."}, "notes": ["Our DFT code projects the states on free atoms' orbitals, made orthogonal by Löwdin's method, and our own script averages over energy, so counts and shares are approximate.", "A shell's centre is the mean energy of the middle 80% of its filled states, over all its element's atoms, and its marks are the means around their 10% and 90% points. Its count includes its share of the bonds, so a formally empty shell has one too.", "What a shell has below the lowest energy that is counted, as in the 2s bands of N, O and F, is left out, so its count can be short.", "Energies are from the valence-band top, and states are counted down to −12 eV. A shell may have gaps between its marks, so its centre is a mean and needn't be a level. Weight in a distant band can pull a mark far out, and the centre too.", "The U lowers the filled states of the shell that it acts on and raises the empty ones, so these figures depend on its size.", "The shares of the highest filled and the lowest empty state are means over any states that are degenerate with them. Those within 0.3 eV can differ, since a flatter band nearby can outweigh that state.", "The rest of the states lies in shells that aren't named, such as most elements' outer s, or in no orbital, as between the atoms. Most metals' empty p shells aren't projected on, so their neighbours' counts and shares take in part of that weight.", "The remaining notes are on the crystal's structure and ground state.", "r²SCAN+U can choose the wrong magnetic order, or give one to a crystal that really has none."], "caution": "The crystal's structure or ground state is in some doubt; see the notes after the results.", "structure": {"cell": {"a": 7.582, "b": 6.408, "c": 7.146}, "sites": [["Cu", "4a", 0, 0, 0], ["Fe", "4c", 0.1754, 0.25, 0.2871], ["P", "4c", 0.3919, 0.25, 0.869], ["O", "4c", 0.0684, 0.25, 0.5312], ["O", "4c", 0.236, 0.25, 0.0039], ["O", "4c", 0.415, 0.25, 0.3695], ["O", "8d", 0.1236, 0.5564, 0.2399]], "relaxed_in": "r²SCAN+U (U = 2.5 eV on Fe)", "starting_structure": "a measured one from the Crystallography Open Database"}, "values": {"filled_shells": {"Cu 3d": {"electrons_per_atom": 9.2, "centre_eV": -1.99, "lower_mark_eV": -4.6, "upper_mark_eV": -0.6}, "Fe 3d": {"electrons_per_atom": 5.6, "centre_eV": -6.32, "lower_mark_eV": -8.2, "upper_mark_eV": -2.5}, "P 3p": {"electrons_per_atom": 1.0, "centre_eV": -6.27, "lower_mark_eV": -8.0, "upper_mark_eV": -3.2}, "O 2p": {"electrons_per_atom": 5.1, "centre_eV": -3.91, "lower_mark_eV": -7.7, "upper_mark_eV": -1.2}}, "shares_within_0.3_eV_of_the_valence_band_top_percent": {"Cu 3d": 55, "O 2p": 38, "Fe 3d": 2, "the rest": 4}, "shares_within_0.3_eV_of_the_conduction_band_bottom_percent": {"Cu 3d": 57, "O 2p": 24, "Fe 3d": 13, "P 3p": 1, "the rest": 5}, "shares_of_the_highest_filled_state_percent": {"O 2p": 52, "Cu 3d": 42, "Fe 3d": 2, "the rest": 4}, "shares_of_the_lowest_empty_state_percent": {"Cu 3d": 61, "O 2p": 20, "Fe 3d": 12, "the rest": 6}}, "ground_state": {"method": "r²SCAN+U", "program": "our DFT code", "energy_above_hull_meV_per_atom": 0, "magnetic_order": "antiferromagnetic"}, "notes_on_the_results": {"notes": ["The remaining notes are on the crystal's structure and ground state.", "In its magnetic order, a distortion shifts atoms by up to 0.02 Å, which is averaged out in the structure that is given.", "The crystal has moments on Cu, which has no U, and in our tests on such compounds the gap in r²SCAN+U was typically a third of HSE06's."]}, "run_times": {"this_property": ["Our DFT code, r²SCAN+U single point with density of states (64 atoms, 48 k-points, 288-point k-mesh for the density of states, spin-polarised): 22 min on 16 vCPUs (AMD EPYC)."]}}